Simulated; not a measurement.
{"formula": "Y2In2Ga", "space_group": "C2/m", "property": "relaxed structure and formation energy", "method": {"name": "r²SCAN", "program": "dft", "known_error": "On alloys and other crystals with few anions or none in our tests, it missed measured formation enthalpies by 0.05 eV per atom and volumes by 1.5% on average. Its competing phases and elements may have used any of our builds. Put on one zero, their energies agreed within 0.13 meV per atom in nine of ten, but about one magnetic run in fifty ended in another state."}, "notes": ["A learned potential took the relaxation's first steps, and DFT finished it. No distortion of lower symmetry was looked for, except any that an order of spins or orbitals brings, so the crystal may be unstable against one.", "The hull is built from a list of measured and predicted phases of these elements, in the same method. Most of those were relaxed by a learned potential and then loosely by DFT, which in a few left the potential's cell as it was.", "In our tests the cohesive energies of 22 transition metals missed by 0.4 eV per atom on average, and a compound carries its elements' errors in proportion.", "The states at the Fermi level are averaged over about 0.1 eV.", "A label such as Y1 counts that element's sites, in the structure's order.", "The formation energy is relative to hcp Y (ferromagnetic in r²SCAN, unlike the real metal; the moments lower that metal by about 40 meV per Y atom), tetragonal In and α-Ga.", "Our list of phases has no other structure of this formula, so none was compared."], "structure": {"cell": {"a": 11.225, "b": 4.462, "c": 11.002, "beta": 115.31}, "sites": [["Y", "4i", 0.0098, 0, 0.1792], ["Y", "4i", 0.1816, 0, 0.6111], ["In", "4i", 0.3466, 0, 0.9446], ["In", "4i", 0.4571, 0, 0.6074], ["Ga", "4i", 0.2957, 0, 0.1825]], "relaxed_in": "r²SCAN", "before_relaxation": {"source": "a calculated one from the Alexandria database", "space_group": "C2/m", "cell": {"a": 11.273, "b": 4.483, "c": 11.041, "beta": 115.08}, "sites": [["Y", "4i", 0.0109, 0, 0.1796], ["Y", "4i", 0.181, 0, 0.6115], ["In", "4i", 0.3462, 0, 0.9453], ["In", "4i", 0.4546, 0, 0.6066], ["Ga", "4i", 0.2968, 0, 0.1852]]}}, "values": {"formation_energy_eV_per_atom": -0.619, "energy_above_hull_meV_per_atom": 67, "cohesive_energy_eV_per_atom": 3.79, "band_gap_eV": 0.0, "states_at_fermi_level_per_eV_per_atom": 0.62, "unenhanced_sommerfeld_coefficient_mJ_per_K2_per_mol_of_atoms": 1.46, "density_g_per_cm3": 6.36, "volume_Å3_per_atom": 24.91, "magnetic_order": "none", "dimensions_of_bonding": 3, "is_polar": false, "nearest_neighbours_Å": {"In–Ga": 2.75, "Y–In": 3.11}, "neighbours": {"Y1": "7 In at 3.14 to 3.63 Å, 3 Ga (1 at 3.19 and 2 at 3.29 Å) and 4 Y (1 at 3.76, 1 at 3.86 and 2 at 3.93 Å)", "Y2": "6 In at 3.11 to 3.35 Å, 2 Ga at 3.11 Å and 2 Y at 3.75 and 3.76 Å", "In1": "3 Ga (2 at 2.75 and 1 at 2.91 Å), 1 In at 3.12 Å and 6 Y at 3.31 to 3.63 Å", "In2": "1 Ga at 2.75 Å, 1 In at 2.91 Å and 7 Y at 3.11 to 3.35 Å", "Ga": "4 In (3 at 2.75 and 1 at 2.91 Å) and 5 Y (2 at 3.11, 1 at 3.19 and 2 at 3.29 Å)"}, "lowest_mixture_of_other_formulas": [{"formula": "Y2InGa2", "space_group": "P4/mbm", "share_of_atoms": 0.5, "formation_energy_eV_per_atom": -0.751, "structure_is_from": "OQMD"}, {"formula": "Y3In5", "space_group": "Pnma", "share_of_atoms": 0.4, "formation_energy_eV_per_atom": -0.621, "structure_is_from": "the Materials Project"}, {"formula": "YIn", "space_group": "Cmcm", "share_of_atoms": 0.1, "formation_energy_eV_per_atom": -0.621, "structure_is_by_analogy": true}], "energy_above_that_mixture_meV_per_atom": 67}, "notes_on_the_results": {"notes": ["The YIn in the mixture lies 17 meV per atom below a measured form, which is in space group Pm-3m (COD 1539397).", "No lower state came from starting with parallel or opposed spins."]}, "run_times": {"relaxation_and_ground_state": ["The learned potential PET-MAD, first guess at the structure, which DFT may not use (10 atoms): 12 s on 4 vCPUs (AMD EPYC).", "r²SCAN single point, 2 runs (10 atoms): 13 s (128 k-points, light settings) and 34 s (40 k-points, spin-polarised) on 4 vCPUs (AMD EPYC).", "r²SCAN single point, 9 runs: from 8 s (10 atoms, 128 k-points, spin-polarised, light settings) to 18 s (20 atoms, 64 k-points, spin-polarised, light settings) on 16 vCPUs (AMD EPYC), summing to 2.0 min.", "r²SCAN relaxation (10 atoms, 196 k-points, 5 steps): 14 s on 16 vCPUs (AMD EPYC).", "r²SCAN single point with band energies (10 atoms, 200 k-points, bands at 278 k-points): 20 s on 16 vCPUs (AMD EPYC).", "Together these used 45 vCPU-minutes."]}}